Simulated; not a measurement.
{"formula": "Y4Ni3Pd", "space_group": "Pmm2", "property": "Bader charges", "method": {"name": "r²SCAN, with Bader's analysis of the density", "program": "our DFT code", "known_error": "In our tests on over 100 crystals, our DFT code's and VASP's mean charges of an element differed by 0.01 e in the median, and by about 0.3 e at most, in perchlorates, where our DFT code's match a calculation with all the electrons."}, "notes": ["Sites are numbered by element in the order of the structure's list, and are given only where an element's atoms differ by 0.05 e or more.", "A Bader charge is not an oxidation state: in a salt it's usually smaller, and in an alloy it also counts how the atoms share the space.", "Our own script averages the atoms' charges, and gives any maximum of the density on a bond between two like atoms of a non-metal or metalloid to those atoms.", "Electrons between the atoms, as in an electride, count as an atom's unless the density has a maximum there."], "values": {"mean_charges_e": {"Y": 1.53, "Ni": -1.47, "Pd": -1.71}, "charges_of_unlike_sites_e": {"Y1": 1.58, "Y2": 1.53, "Y3": 1.49, "Y4": 1.52, "Ni1": -1.5, "Ni2": -1.5, "Ni3": -1.41}, "mean_basin_volumes_Å3": {"Y": 16.7, "Ni": 23.6, "Pd": 27.5}}, "structure": {"cell": {"a": 3.769, "b": 4.274, "c": 10.249}, "sites": [["Y", "1a", 0, 0, 0], ["Y", "1b", 0, 0.5, 0.2872], ["Y", "1c", 0.5, 0, 0.5031], ["Y", "1d", 0.5, 0.5, 0.7732], ["Ni", "1a", 0, 0, 0.7096], ["Ni", "1b", 0, 0.5, 0.5719], ["Ni", "1c", 0.5, 0, 0.2213], ["Pd", "1d", 0.5, 0.5, 0.0642]], "relaxed_in": "r²SCAN", "starting_structure": "a calculated one from the Alexandria database"}, "ground_state": {"method": "r²SCAN", "program": "our DFT code", "energy_above_hull_meV_per_atom": 15, "magnetic_order": "none"}, "run_times": {"this_property": ["Our DFT code, r²SCAN single point with Bader charges (8 atoms, 528 k-points): 78 s on 4 vCPUs (AMD EPYC)."]}}